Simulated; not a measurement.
{"formula": "TeO2", "space_group": "P4_12_12", "property": "relaxed structure and ground state", "method": {"name": "r²SCAN0", "program": "dft", "in_general": "The crystal is relaxed with density functional theory in a plane-wave PAW code, using r²SCAN0, a hybrid of r²SCAN with a quarter of exact exchange, with spin. DFT starts from a learned potential's guess (PET-MAD or PET-OMat) where that lies near the starting structure, and from the starting structure too where the guess goes far. A few collinear magnetic orders are tried wherever a moment survives, and the relaxation keeps the starting symmetry unless such an order lowers it. All this is at 0 K, for perfectly ordered crystals, without zero-point energy, spin–orbit coupling, a Hubbard U or long-range dispersion forces. Here r²SCAN relaxes each crystal first and searches its magnetic orders. r²SCAN0 then relaxes it again on a coarser k-mesh, and its energy is corrected to the usual mesh by the change that r²SCAN shows between the two. In HSE06, where we tested it, that leaves an error of about 2 meV per atom in an insulator, and up to 20 in a metal. Where both functionals give a crystal no moments and a gap of over 0.15 eV, and r²SCAN shows that the coarser mesh displaces its structure, that is corrected in the same way."}, "values": {"volume_Å3_per_atom": 14.83, "density_g_per_cm3": 5.96, "formation_energy_eV_per_atom": -0.99, "band_gap_eV": 5.29, "least_direct_gap_eV": 5.34, "magnetic_order": "none"}, "structure": {"cell": {"a": 4.798, "c": 7.731}, "sites": [["Te", "4a", 0.0324, 0.0324, 0], ["O", "8b", 0.1397, 0.2658, 0.18]], "relaxed_in": "r²SCAN0", "starting_structure": "a measured one from the Crystallography Open Database", "before_relaxation": {"space_group": "P4_12_12", "cell": {"a": 4.808, "c": 7.612}, "sites": [["Te", "4a", 0.0268, 0.0268, 0], ["O", "8b", 0.1386, 0.2576, 0.1862]]}}, "measured": ["Measured at an unlisted temperature: a = 4.808 Å and c = 7.612 Å (Journal of Physics C 21, 4611, 1988; COD 1530871). The relaxed volume is 1.1% larger. In the measured cell, the relaxed fractional coordinates put every atom within 0.07 Å of its measured place."], "notes_on_the_results": {"notes": ["Relaxed TeO₂: space group P4_12_12, 12 atoms in the primitive cell, 14.83 Å³ per atom, 5.96 g/cm³", "Neighbours: Te has 4 O (2 at 1.86 and 2 at 2.10 Å, the nearest two 103° apart). O has 2 Te at 1.86 and 2.10 Å (140° apart).", "Formation energy: −0.990 eV per atom, from trigonal Te (space group P3_121) and O₂ molecules.", "Magnetism: no moments.", "r²SCAN had relaxed the crystal to 15.06 Å³ per atom.", "Band gap (r²SCAN0): 5.29 eV, indirect, from a point near k = (0.33, 0, 0) to a point near k = (0.24, 0.24, 0). The least direct gap is 5.34 eV, at a point near k = (0.22, 0.22, 0). On this structure r²SCAN's gap is 3.55 eV, and its least direct gap is 3.61 eV. Here k is in the reciprocal axes of the conventional cell."]}, "run_times": {"this_calculation": ["r²SCAN single point, 4 runs (12 atoms): from 4 s (18 k-points) to 27 s (75 k-points, spin-polarised) on 4 vCPUs, summing to 53 s.", "r²SCAN relaxation (12 atoms, 75 k-points, 5 steps): 32 s on 4 vCPUs (Intel Xeon).", "r²SCAN0 relaxation (12 atoms, 18 k-points, 6 steps): 2.2 min on 16 vCPUs (Intel Xeon).", "r²SCAN single point with band energies, 3 runs (12 atoms, 75 k-points): from 8 s (bands at 13 k-points) to 15 s (bands at 60 k-points) on 4 vCPUs (AMD EPYC), summing to 34 s.", "r²SCAN0 single point with band energies (12 atoms, 32 k-points, bands at 3 k-points): 17 s on 16 vCPUs (AMD EPYC).", "Together these used 48 vCPU-minutes."]}}